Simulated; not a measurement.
{"formula": "Ag2TeSe2S", "space_group": "Cc", "property": "lattice thermal conductivity", "of": {"temperature_K": 600}, "method": {"name": "the phonons' Boltzmann equation with three-phonon, four-phonon and isotope scattering, and wave-like tunnelling between branches, on forces from r²SCAN+rVV10", "program": "The DFT code, phono3py 4.13 and FourPhonon 1.3, with our own scripts for the force constants", "known_error": "In our tests near 300 K, some in PBEsol, crystals that were too anharmonic for this method or had imaginary modes came out at 0.3 to 4 times the measured value."}, "notes": ["Se and S are ordered here on sites with like surroundings, over which a real sample may mix them at random. The conductivity is the ordered model's. Scattering by disorder is left out, so the disordered alloy's may be several times lower, above all where it mixes unlike masses.", "An element's sites are numbered in the order in which the structure lists them.", "Wavevectors q are in the reciprocal axes of the conventional cell.", "The values leave out spin–orbit coupling.", "The remaining notes are on the crystal's structure and ground state.", "r²SCAN+rVV10 puts Cu's and Ag's filled d levels too high, so such a compound's gap is typically 0.6 to 1.1 eV too narrow, and can close."], "caution": "Some of these results are doubtful; see the notes after them.", "values": {"conductivity_W_per_m_K": null}, "structure": {"cell": {"a": 6.983, "b": 11.809, "c": 7.485, "beta": 113.1}, "sites": [["Ag", "4a", 0, 0.0753, 0], ["Ag", "4a", 0.0238, 0.2635, 0.5099], ["Te", "4a", 0.4996, 0.0958, 0.4971], ["Se", "4a", 0.2488, 0.3889, 0.8168], ["Se", "4a", 0.2507, 0.0569, 0.7851], ["S", "4a", 0.2896, 0.2554, 0.3453]], "relaxed_in": "r²SCAN+rVV10", "starting_structure": "a calculated one from the Open Quantum Materials Database"}, "ground_state": {"method": "r²SCAN+rVV10", "program": "dft", "energy_above_hull_meV_per_atom": 3, "magnetic_order": "none"}, "notes_on_the_results": {"notes": ["The conductivity isn't settled, since in displacements as large as thermal motion's at 600 K the cubic forces are 36.7% of the harmonic ones, and we trust force constants of the lattice at rest only up to 30%. The fitted force constants give no imaginary phonon.", "Its phonons' widths are on average 23.8% of their frequencies, counting none as over 100%, where we trust this perturbation theory only up to 8%. Without four-phonon scattering, whose calculated rates are unsure once they are so high, the mean width would be 13.2%. The solution itself came to 0.32 W/(m K), as a mean over directions. That and the figures below may be far off, and count as no values. In our tests, crystals that were too anharmonic mostly came out at 0.4 to 0.9 times their measured conductivities, but CuI at 4 times. The force constants were fitted to the forces in 142 randomly displaced supercells, with Born charges found by perturbation theory with r²SCAN.", "By direction, the solution came to 0.32 W/(m K) along a, 0.36 along b and 0.28 along c, and its principal values are 0.28, 0.33 and 0.36. The lowest lies 3° from c.", "The heat capacity is 1.73 MJ/(m³ K). In displacements as large as classical thermal motion's, the cubic forces are 37% of the harmonic ones. The strongest bonds set that figure, which says little of a loosely held atom. Over all the modes, most of which carry little heat, the phonons' widths are on average 23.8% of their frequencies, and would be 13.2% without four-phonon scattering. Four-phonon collisions make 32% of the scattering of those that carry the heat.", "Half of the heat is carried by phonons below 19 cm⁻¹, and nine tenths below 82, in a spectrum that reaches 335 and whose widest gap runs from 238 to 317. Half is carried by free paths of over 4.4 nm, in modes that hold 0.48% of the heat capacity. Half is carried by phonons that are faster than 1.2 km/s, and half by those that live longer than 2.7 ps. These medians follow whichever modes still carry the heat, so more scattering can raise them.", "By frequency, in steps of 20 cm⁻¹ from zero, the shares of the heat are 52, 33, 3, 2, 3, 1 and 1%, with 4% above 140. By branch, counted from the lowest at each wavevector, the first 6 carry 34, 31, 18, 1, 1 and 1%, and the other 30 together 14%.", "These are the 8 modes with the largest shares of the heat on this mesh of 810 wavevectors, each with its number of equivalent wavevectors, its frequency, speed and lifetime, and their joint share: branch 1 at q = (0, 0, 1/9), ×2, 6 cm⁻¹, 1.5 km/s, 23 ps, 3.2%; branch 2 at q = (0, 1/5, 1/9), ×4, 11 cm⁻¹, 1.4 km/s, 12 ps, 2.7%; branch 1 at q = (0, 1/5, 0), ×2, 7 cm⁻¹, 1.2 km/s, 24 ps, 2.5%; branch 3 at q = (0, 0, 1/9), ×2, 13 cm⁻¹, 2.5 km/s, 6.5 ps, 2.4%; branch 3 at q = (0, 1/5, 0), ×2, 18 cm⁻¹, 3.1 km/s, 3.4 ps, 2.3%; branch 2 at q = (1/9, 0, −1/9), ×2, 8 cm⁻¹, 1.2 km/s, 21 ps, 2.1%; branch 2 at q = (1/9, 1/5, 0), ×4, 11 cm⁻¹, 1.4 km/s, 8.2 ps, 1.9%; branch 3 at q = (1/9, 0, 0), ×2, 15 cm⁻¹, 2.5 km/s, 4.5 ps, 1.9%. The modes nearest Γ also stand for the longer waves that the mesh misses, so their shares, and those of the lowest frequencies, depend on the mesh. The four-phonon rates are sampled at random, so the lifetime and share of a mode that is scattered mostly that way can be far off.", "It would be 17% higher without four-phonon scattering, the same with one isotope of each element, and the same by relaxation times, which treat every collision as resisting the flow. Tunnelling between modes gives 69% of it, or 0.22 W/(m K), which is left out of the shares of the heat above. Our own correction for the longest sound waves, which phono3py's mesh samples poorly, gives 5% of the conductivity. In grains of 100 nm, whose walls scatter every phonon, it is 0.31 W/(m K), or 97% as much. That includes 0.22 W/(m K) of tunnelling, which was calculated again with the walls' scattering added to the modes' widths. Of the heat in those grains, tunnelling aside, half is carried below 20 cm⁻¹ and nine tenths below 87, and the lowest three branches carry 82%. With tunnelling, the conductivity within such a grain is 0.31 W/(m K) along a, 0.35 along b and 0.27 along c. Tunnelling isn't calculated again for the mean values without four-phonon scattering and with one isotope of each element, but is held at 0.22 W/(m K).", "By the fitted force constants, the lowest optical mode at Γ is 35 cm⁻¹, with 74% of its kinetic energy on Ag (69% on Ag2) and 12% on S; and the lowest mode of the waves that double the cell, at q = (0, 0, 1/2), is 24 cm⁻¹, with 49% of its kinetic energy on Ag (26% on Ag2 and 23% on Ag1), 25% on Se (14% on Se1 and 11% on Se2) and 20% on Te. Under 40 cm⁻¹ the fit can be off by tens of cm⁻¹, and can hide a weak instability. A mode can be low because its atoms are heavy, so these shares needn't show which atom is held most loosely.", "At 600 K its phonons are strongly damped. Heat then also shifts their frequencies, which is left out, and can change the value by a third or more.", "A separate calculation of its harmonic spectrum, by frozen waves, found no imaginary mode at its own wavevectors.", "The remaining notes are on the crystal's structure and ground state.", "The crystal's relaxation moved far from the starting structure."]}, "run_times": {"this_property": ["Drawing of randomly displaced supercells: 1 s on 4 vCPUs (AMD EPYC).", "r²SCAN+rVV10 single point, 146 runs: from 5 s (36 atoms, 9 k-points) to 67 s (60 atoms, 12 k-points) on 16 vCPUs, summing to 43 min.", "r²SCAN DFPT permittivity and Born charges with their ground state (12 atoms, 135 k-points, further k-points of its own for the field's response): 2.6 min on 16 vCPUs (AMD EPYC).", "phono3py and FourPhonon, phonon Boltzmann transport with three-phonon scattering and randomly sampled four-phonon processes, after a fit of force constants to given forces (12 atoms, 810 three-phonon q-points): 10 min on 16 vCPUs (Intel Xeon).", "Together these used 15 vCPU-hours."]}}